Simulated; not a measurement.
{"formula": "NiRuZnAl", "space_group": "F-43m", "property": "orbital make-up of the electronic states", "method": {"name": "r²SCAN, with Löwdin's projections of the states", "program": "our DFT code", "known_error": "In our tests on 61 crystals, our DFT code and VASP agreed within 0.05 eV on a centre and 1 point on a share nine times in ten, but another choice of orbitals often changes a share by 10 to 60% of itself, and typically moves a centre by 0.1 eV, or by 0.3 for an early metal's d and 0.7 for a metal's p."}, "notes": ["Our DFT code projects the states on free atoms' orbitals, made orthogonal by Löwdin's method, and our own script averages over energy, so counts and shares are approximate.", "A shell's centre is the mean energy of the middle 80% of its filled states, over all its element's atoms, and its marks are the means around their 10% and 90% points. Its count includes its share of the bonds, so a formally empty shell has one too.", "In our tests against measurement (in arXiv:1505.05245 and arXiv:2007.11150), r²SCAN put the d states of Zn and Cd 1.6 to 3.2 eV too high.", "Energies are from the Fermi level, and states are counted down to −12 eV, or −17 for Zn 3d and Al 3p. A shell may have gaps between its marks, so its centre is a mean and needn't be a level. Weight in a distant band can pull a mark far out, and the centre too.", "Densities of states are of both spins, and are converged to about 5%, except beside narrow peaks and in dips. Those at the Fermi level are averaged over about 0.1 eV, so beside a steep edge they take in its tail.", "The rest of the states lies in shells that aren't named, such as most elements' outer s, or in no orbital, as between the atoms. Most metals' empty p shells aren't projected on, so their neighbours' counts and shares take in part of that weight."], "structure": {"cell": {"a": 5.848}, "sites": [["Ni", "4a", 0, 0, 0], ["Ru", "4b", 0.5, 0.5, 0.5], ["Zn", "4c", 0.25, 0.25, 0.25], ["Al", "4d", 0.75, 0.75, 0.75]], "relaxed_in": "r²SCAN", "starting_structure": "a calculated one from the Open Quantum Materials Database"}, "values": {"filled_shells": {"Ni 3d": {"electrons_per_atom": 8.9, "centre_eV": -1.83, "lower_mark_eV": -3.4, "upper_mark_eV": -0.8}, "Ru 4d": {"electrons_per_atom": 7.9, "centre_eV": -2.16, "lower_mark_eV": -5.1, "upper_mark_eV": -0.6}, "Zn 3d": {"electrons_per_atom": 9.9, "centre_eV": -7.18, "lower_mark_eV": -7.5, "upper_mark_eV": -6.3}, "Al 3p": {"electrons_per_atom": 2.5, "centre_eV": -3.88, "lower_mark_eV": -7.4, "upper_mark_eV": -1.3}}, "states_at_the_fermi_level_per_eV_per_atom": 0.35, "mean_states_per_eV_per_atom_in_ranges_from_the_fermi_level": {"−1.5 to 0 eV": 1.16, "−0.3 to 0 eV": 0.41, "0 to 0.3 eV": 0.31, "0 to 1.5 eV": 0.32}, "shares_at_the_fermi_level_percent": {"Ru 4d": 50, "Ni 3d": 27, "Al 3p": 10, "Zn 3d": 1, "the rest": 12}, "states_at_the_fermi_level_per_eV_per_atom_of_its_element": {"Ni 3d": 0.38, "Ru 4d": 0.7, "Zn 3d": 0.019, "Al 3p": 0.13}}, "ground_state": {"method": "r²SCAN", "program": "our DFT code", "energy_above_hull_meV_per_atom": 62, "magnetic_order": "none"}, "notes_on_the_results": {"notes": ["Within 1.5 eV of the Fermi level the density of states, per eV and atom and averaged over about 0.1 eV, is highest (2.67) at −1.00 eV. It stays above half of that from −1.13 to −0.78 eV. Within 1.5 eV of the Fermi level it is lowest (0.17) at +0.45 eV."]}, "run_times": {"this_property": ["Our DFT code, r²SCAN single point with density of states (4 atoms, 11×11×11 k-mesh, 19×19×19 k-mesh for the density of states): 16 s on 4 vCPUs (Intel Xeon)."]}}